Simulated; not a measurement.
{"formula": "BaGdNiFeO5", "space_group": "P4mm", "property": "Bader charges", "method": {"name": "r²SCAN+U (U = 2.4 eV on Ni and 2.5 eV on Fe), with Bader's analysis of the density", "program": "our DFT code", "known_error": "In our tests on over 100 crystals, our DFT code's and VASP's mean charges of an element differed by 0.01 e in the median, and by about 0.3 e at most, in perchlorates, where our DFT code's match a calculation with all the electrons."}, "notes": ["A Bader charge is not an oxidation state: in a salt it's usually smaller, and in an alloy it also counts how the atoms share the space.", "Our own script averages the atoms' charges, and gives any maximum of the density on a bond between two like atoms of a non-metal or metalloid to those atoms.", "The remaining notes are on the crystal's structure and ground state.", "In our tests on oxides, the gap in r²SCAN with a U missed measured ones by 0.5 eV on average, and was about as often too wide as too narrow.", "r²SCAN+U can choose the wrong magnetic order, or give one to a crystal that really has none."], "values": {"mean_charges_e": {"Ba": 1.56, "Gd": 2.16, "Ni": 1.23, "Fe": 1.78, "O": -1.35}, "mean_basin_volumes_Å3": {"Ba": 21.7, "Gd": 13.9, "Ni": 9.4, "Fe": 8.7, "O": 12.6}}, "structure": {"cell": {"a": 3.928, "c": 7.548}, "sites": [["Ba", "1a", 0, 0, 0], ["Gd", "1a", 0, 0, 0.47], ["Ni", "1b", 0.5, 0.5, 0.2398], ["Fe", "1b", 0.5, 0.5, 0.7266], ["O", "1b", 0.5, 0.5, 0.9727], ["O", "2c", 0.5, 0, 0.2875], ["O", "2c", 0.5, 0, 0.6693]], "relaxed_in": "r²SCAN+U (U = 2.4 eV on Ni and 2.5 eV on Fe)", "starting_structure": "a calculated one from the Open Quantum Materials Database"}, "ground_state": {"method": "r²SCAN+U", "program": "our DFT code", "energy_above_hull_meV_per_atom": 33, "magnetic_order": "antiferromagnetic"}, "run_times": {"this_property": ["Our DFT code, r²SCAN+U single point with Bader charges (18 atoms, 200 k-points, spin-polarised): 81 s on 16 vCPUs (Intel Xeon)."]}}